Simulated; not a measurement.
{"step": "CHCCH* → CHC* + CH*", "face": "W(110)", "about": "Part of a network of reactions for the thermal atomic layer deposition of W on itself. The slab was cut from the crystal at rev-vdW-DF2's lattice (a = 3.172 Å), and is 6.7 Å thick, with its lowest 50% of atoms held. In rev-vdW-DF2's tests of this slab with Cl, CO and an adatom, a finer k-mesh than the energies' moved an energy of adsorption by up to 0.04 eV (2.1%), a wider cell (where the site was the same) by 0.010 eV (0.5%), and more held layers by 0.02 eV (0.8%), where the percentages are of those energies' mean size.", "method": "Plane-wave PAW DFT in our DFT code. rev-vdW-DF2 made the structures and vibrations, from starts that learned potentials proposed, and r²SCAN+rVV10, optB88-vdW and RPBE are single points on those structures. optB88-vdW is close kin to rev-vdW-DF2, so their agreement shows little, and RPBE has no dispersion, so it binds large fragments too weakly. A star marks what is adsorbed. Each fragment is alone in its cell on a clean face, where a film that grows is crowded and rough. Energies are electronic, with no zero-point energy unless they say so. The slab is W64, with its lowest 32 atoms held, in a cell of 1.14 nm² by 22.5 Å, with a dipole correction. Its k-mesh is 3×3 for structures and 3×3 for energies, which are extrapolated from a Gaussian smearing of 0.2 eV. Each energy had a search for lower electronic states. rev-vdW-DF2's also tested for a magnet, and the other methods have spin only where it found one. Wavenumbers are with the slab held still, so by the reduced mass the stretch of a bond to one of its atoms is too low, by up to about half where that atom is much the lighter. Reactants and products are each at their lowest found, and apart, from runs that aren't among those timed here. Atoms count as bonded within 1.22 times the sum of their covalent radii plus 0.1 Å, and hollows of different stacking aren't told apart.", "search": "The learned potential PET-MAD began 18 scans and 40 guesses with the bonds half made, and refined the lowest, which it also tried at 24 other places. Another learned potential climbed from 32 copies of the lowest tops. DFT tried 1 of the lowest paths, and a lower one may exist. Moves between sites and conformers are taken to be faster than the step. One calculator jumped between all these structures, which is the likely cause of any warning on its trajectory's energy.", "known_errors": ["Against 15 barriers of small molecules on Ru, Rh, Ir and NiAl, derived from measurements (three are those of functionals that match molecular beams, one of them RPBE), the mean absolute error was 0.41 eV (46% of the mean size) in rev-vdW-DF2, 0.50 (55%) in r²SCAN+rVV10, 0.35 (39%) in optB88-vdW and 0.16 (18%) in RPBE. On average rev-vdW-DF2 put the 7 from the gas 0.56 eV (77%) too low, the 5 splittings on the surface 0.29 eV (31%) too low and the 3 recombinations 0.28 eV (22%) too high. In rev-vdW-DF2, 29 differences between them of over 0.2 eV (0.87 on average) were 58% off, and 86% had the right sign. So rev-vdW-DF2 missed our pass mark (0.2 eV and 25%, with differences under 50% off and 85% right in sign). RPBE met it. Trends between faces are barely tested. No measured case had a halogen, a precursor or a large ligand, or was on Mo or a silicide.", "A random 162 steps were searched again on PET-MAD alone, about three times as hard and from another seed. In rev-vdW-DF2 its top was over 0.1 eV lower (about 14% of a typical barrier) in 24, and that much higher in 11. Only 10 of the lower ones were converged saddles that lead to the products, and those were at most 0.5 eV lower.", "As a test of the program alone, VASP made r²SCAN+rVV10 single points on the same structures for 1099 steps of smaller fragments without spin. Its barriers differed from our DFT code's by a mean 0.004 eV (0.6% of their mean size), and by at most 0.03."], "outcome": "The top is a saddle that was converged on DFT's forces, with a negative curvature along its mode. DFT relaxations from its two sides gave the structures before and after it. Those could stop at 0.05 eV/Å, so either may be a shelf and no true minimum.", "top_above_the_reactants_eV": {"rev-vdW-DF2": 0.38, "r²SCAN+rVV10": 0.36, "optB88-vdW": 0.37, "RPBE": 0.36, "range": "0.02 eV, 5% of their mean size (0.02 eV without RPBE)"}, "reaction_energy_eV": {"rev-vdW-DF2": -1.17, "r²SCAN+rVV10": -1.38, "optB88-vdW": -1.2, "RPBE": -1.24, "range": "0.21 eV, 17% of their mean size (0.21 eV without RPBE)", "signs": "agree"}, "rates": {"about": "By transition-state theory, at kT/h over the highest in free energy of the top and the two sides, with no tunnelling, diffusion or count of equivalent paths. Where two fragments meet, a constant is per site, and is to be multiplied by both coverages. The adsorbate's atoms vibrate harmonically on a rigid slab, with imaginary modes and those under 50 cm⁻¹ raised to that, which understates the entropy of what is loosely bound.", "°C": [200, 300, 400], "forward": {"rev-vdW-DF2_zero_point_change_to_the_top_eV": -0.05, "rev-vdW-DF2_prefactor_over_the_top_at_300_°C_per_s": "9.3e+12", "log10_rate_constant_per_s": {"rev-vdW-DF2": [9.4, 10.0, 10.5], "r²SCAN+rVV10": [9.6, 10.2, 10.7], "optB88-vdW": [9.4, 10.1, 10.6], "RPBE": [9.5, 10.2, 10.6], "range": [0.2, 0.2, 0.2], "range_without_RPBE": [0.2, 0.2, 0.2]}}, "backward": {"rev-vdW-DF2_zero_point_change_to_the_top_eV": -0.02, "rev-vdW-DF2_prefactor_over_the_top_at_300_°C_per_s": "7.6e+12", "log10_rate_constant_per_s": {"rev-vdW-DF2": [-3.4, -0.5, 1.5], "r²SCAN+rVV10": [-5.5, -2.2, 0.0], "optB88-vdW": [-3.7, -0.8, 1.3], "RPBE": [-4.0, -1.0, 1.1], "range": [2.1, 1.7, 1.5], "range_without_RPBE": [2.1, 1.7, 1.5]}}}, "in_rev-vdW-DF2": {"apart": {"CHCCH*": "C to 3 W (×3)", "CH*": "C to 4 W", "CHC*": "C to 3 W (×2)"}, "along_the_path": {"before": {"eV_against_the_top_on_the_structures_mesh": -0.38, "parting_C1–C3_Å": 1.48, "bonded": "C to 3 W (×3)"}, "top": {"eV_against_the_top_on_the_structures_mesh": 0.0, "parting_C1–C3_Å": 1.91, "bonded": "C to 3 W (×3)"}, "after": {"eV_against_the_top_on_the_structures_mesh": -0.98, "parting_C1–C3_Å": 2.92, "bonded": "C to 3 W (×3)"}}, "at_the_top": {"bonds_to_the_slab_Å": {"C1–W(s)": [2.12, 2.22, 2.33], "C3–W(s)": [2.05, 2.17, 2.21], "C4–W(s)": [2.21, 2.3, 2.31]}, "own_bonds_Å": {"C1–H2": 1.1, "C1–C3": 1.91, "C3–C4": 1.43, "C4–H5": 1.1}, "bader_charge_e": -2.02, "bader_charges_e": {"C1": -0.81, "H2": 0.08, "C3": -0.76, "C4": -0.61, "H5": 0.07}, "work_function_eV": {"clean": 5.02, "with_it": 4.72}, "d_band_centre_of_the_bonded_atoms_when_clean_eV": 0.0, "largest_move_of_a_slab_atom_Å": 0.14, "wavenumbers_cm-1": "412i 275 320 338 411 472 510 537 728 765 888 979 1165 2956 3030", "structure_Å": "C1 0.00 0.00 1.42; H2 0.01 -0.11 2.51; C3 -0.02 1.91 1.33; C4 -1.16 2.74 1.58; H5 -1.50 2.94 2.60; W(s) -1.57 1.06 0.06; W(s) -0.62 -1.50 0.05; W(s) 1.36 1.09 0.05; W(s) 0.31 3.68 0.06; W(s) -2.46 3.70 0.06"}}, "run_times": ["a search for a fragment's poses with the learned potential PET-MAD (69 atoms): 399 s on 16 vCPUs (Intel Xeon).", "a search for a step's saddles with the learned potential PET-MAD (69 atoms): 203 s on 16 vCPUs (AMD EPYC).", "rev-vdW-DF2 search for a saddle and its ends in our DFT code, with the learned potential PET-MAD choosing the steps (69 atoms): 584 s on 16 vCPUs (AMD EPYC).", "rev-vdW-DF2 relaxation of a slab in our DFT code (64 atoms): 78 s on 16 vCPUs (Intel Xeon).", "rev-vdW-DF2 single point on a slab in our DFT code, with a search for lower electronic states, 3 runs (64 to 69 atoms): 35 to 1,150 s each on 16 vCPUs (AMD EPYC, Intel Xeon).", "r²SCAN+rVV10 single point on a slab in our DFT code, with a search for lower electronic states, 2 runs (64 to 69 atoms): 178 to 196 s each on 16 vCPUs (Intel Xeon).", "optB88-vdW single point on a slab in our DFT code, with a search for lower electronic states, 2 runs (64 to 69 atoms): 48 to 75 s each on 16 vCPUs (AMD EPYC).", "RPBE single point on a slab in our DFT code, with a search for lower electronic states, 2 runs (64 to 69 atoms): 36 to 50 s each on 16 vCPUs (AMD EPYC, Intel Xeon).", "searches for saddles and their ends with a learned potential, and not DFT (69 atoms): 13 s on one shared H100.", "rev-vdW-DF2 force constants of an adsorbate by finite differences in our DFT code (69 atoms): 715 s on 16 vCPUs (AMD EPYC)."]}